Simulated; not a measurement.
{"formula": "RbSc5Te8", "space_group": "C2/m", "property": "Seebeck coefficient against doping and temperature", "of": {"carriers": "electrons"}, "method": {"name": "Boltzmann equation at a constant relaxation time, on HSE06's bands with spin–orbit coupling, as our own script fitted them to its levels and r²SCAN's", "program": "The DFT code and BoltzTraP2 26.3.1", "known_error": "In our tests on 16 doped crystals with gaps under 1 eV in r²SCAN, it missed 66 measured coefficients by 20 μV/K in the median, and nine in ten by under 70. Our checks add no k-points between the lines that a note describes, so a value can occasionally be off by several times what they show, above all where many bands cross near an edge, as in a supercell."}, "notes": ["Each mass is that of one parabolic band with as many electrons and the same conductivity or Seebeck coefficient. Those are of the electrons alone, and count the undoped crystal's own among them.", "The values without an axis are for grains of all orientations side by side. In so low a symmetry the axes are the conductivity's principal ones, which are found anew at each doping and temperature.", "While one sign of carrier conducts, the coefficient depends on how the relaxation time changes with energy, and not on its length. The second set of values has scattering in proportion to the density of states, which in doped crystals missed measurements by more, nearly always falling short, and sometimes had the wrong sign.", "The highest power factor is sought among the dopings of 10¹⁷ to 10²¹ per cm³ that give the coefficient the carriers' own sign, and leave the Fermi level within 0.5 eV of the gap.", "Doping only moves the Fermi level in the static crystal's bands, which is crude at 10²¹ per cm³. Phonon drag and polarons are left out, and whether the crystal can be so doped or so heated isn't calculated.", "The remaining notes are on the crystal's structure and ground state.", "Without spin–orbit coupling, a narrow gap in r²SCAN+rVV10 of a compound of Sb, Te, Hg or Tl can be too wide as well as too narrow.", "With spin–orbit coupling a gap in r²SCAN+rVV10 is usually too narrow, so it needn't be nearer the real one than the gap without."], "caution": "Some of these results are doubtful; see the notes after them.", "structure": {"cell": {"a": 21.342, "b": 4.149, "c": 10.239, "beta": 104.3}, "sites": [["Rb", "2a", 0, 0, 0], ["Sc", "2d", 0, 0.5, 0.5], ["Sc", "4i", 0.1557, 0, 0.4766], ["Sc", "4i", 0.2052, 0, 0.845], ["Te", "4i", 0.0749, 0, 0.6659], ["Te", "4i", 0.2623, 0, 0.3415], ["Te", "4i", 0.3361, 0, 0.0015], ["Te", "4i", 0.4156, 0, 0.6865]], "relaxed_in": "r²SCAN+rVV10", "starting_structure": "a calculated one from the Materials Project"}, "values": {"net_doping_per_cm3": [1e+18, 1e+19, 1e+20, 1e+21], "seebeck_coefficient_microvolt_per_K": {"300 K": [-538, -342, -164, -42], "600 K": [-625, -436, -243, -78], "900 K": [-86, -453, -287, -106]}, "seebeck_coefficient_with_scattering_by_density_of_states_microvolt_per_K": {"300 K": [-449, -257, -101, -41], "600 K": [-516, -371, -187, -64], "900 K": [297, -301, -240, -81]}, "seebeck_coefficient_by_axis_microvolt_per_K": {"best conducting": {"300 K": [-534, -340, -169, -52], "600 K": [-637, -447, -255, -89], "900 K": [-174, -472, -299, -114]}, "second": {"300 K": [-546, -348, -157, -33], "600 K": [-610, -424, -230, -69], "900 K": [57, -426, -276, -103]}, "third": {"300 K": [-538, -342, -159, 10], "600 K": [-600, -410, -213, -12], "900 K": [-20, -407, -241, -39]}}, "conductivity_over_relaxation_time_1e18_per_ohm_m_s": {"300 K": [0.047, 0.46, 4.3, 28], "600 K": [0.037, 0.37, 3.5, 26], "900 K": [0.1, 0.32, 3.0, 24]}, "conductivity_over_relaxation_time_by_axis_1e18_per_ohm_m_s": {"best conducting": {"300 K": [0.083, 0.81, 7.4, 57], "600 K": [0.068, 0.67, 6.5, 56], "900 K": [0.17, 0.62, 5.9, 52]}, "second": {"300 K": [0.036, 0.36, 3.5, 18], "600 K": [0.028, 0.27, 2.6, 17], "900 K": [0.088, 0.23, 2.1, 16]}, "third": {"300 K": [0.021, 0.21, 2.0, 8.0], "600 K": [0.016, 0.15, 1.4, 6.7], "900 K": [0.037, 0.11, 1.0, 5.5]}}, "undoped_seebeck_coefficient_microvolt_per_K": {"600 K": 178, "900 K": 127}, "undoped_seebeck_coefficient_with_scattering_by_density_of_states_microvolt_per_K": {"600 K": 539, "900 K": 360}, "undoped_seebeck_coefficient_by_axis_microvolt_per_K": {"best conducting": {"600 K": 109, "900 K": 43}, "second": {"600 K": 311, "900 K": 247}, "third": {"600 K": 152, "900 K": 184}}, "undoped_conductivity_over_relaxation_time_1e18_per_ohm_m_s": {"600 K": 0.0057, "900 K": 0.1}, "undoped_conductivity_over_relaxation_time_by_axis_1e18_per_ohm_m_s": {"best conducting": {"600 K": 0.0094, "900 K": 0.17}, "second": {"600 K": 0.0054, "900 K": 0.1}, "third": {"600 K": 0.0022, "900 K": 0.04}}, "undoped_carriers_of_each_sign_per_cm3": {"600 K": 5.3e+16, "900 K": 1.2e+18}, "fermi_level_above_the_conduction_band_bottom_eV": {"300 K": [-0.09, -0.03, 0.05, 0.2], "600 K": [-0.25, -0.13, 0.0, 0.19], "900 K": [-0.39, -0.25, -0.07, 0.18]}, "conductivity_mass_in_electron_masses": {"300 K": [0.6, 0.61, 0.66, 1.0], "600 K": [0.76, 0.77, 0.8, 1.1], "900 K": [0.9, 0.91, 0.93, 1.2]}, "seebeck_mass_in_electron_masses": {"300 K": [1.4, 1.4, 1.5, 1.4], "600 K": [1.5, 1.5, 1.5, 1.4], "900 K": [1.4, 1.4, 1.4, 1.3]}, "highest_power_factor_over_relaxation_time_1e10_W_per_m_K2_s": {"300 K": 12, "600 K": 24, "900 K": 34}, "doping_at_that_power_factor_per_cm3": {"300 K": 1e+20, "600 K": 3e+20, "900 K": 4e+20}, "seebeck_coefficient_at_that_power_factor_microvolt_per_K": {"300 K": -146, "600 K": -166, "900 K": -172}, "gap_of_these_bands_eV": 0.71}, "ground_state": {"method": "r²SCAN+rVV10", "program": "dft", "energy_above_hull_meV_per_atom": 0, "magnetic_order": "none"}, "notes_on_the_results": {"notes": ["The bands are r²SCAN's, corrected by a fit to HSE06's own levels at 36 k-points. Near the edges the fit misses a point that is left out of it by about 2 meV, on average.", "The bands have a gap of 0.71 eV, against a gap of 0.36 eV in r²SCAN with spin–orbit coupling. HSE06 was made self-consistent on a thin k-mesh, which can widen a narrow gap by about 0.05 eV.", "Within 0.3 eV of their bottom, the conduction bands have minima at the zone-boundary point k = (1, 0, 0) (one valley), at the zone-boundary point k = (0.5, 0.5, −0.5) (2 valleys, 0.02 eV higher) and at Γ (one valley, 0.27 eV higher). Here k is in the reciprocal axes of the conventional cell. Valleys with a barrier of under 15 meV between them count as one. Where two bands cross, the interpolation can make the crossing look like a valley.", "The sums count the calculated bands' states within 1.2 eV of the band edges, with BoltzTraP2's limit on the Fermi function's argument (fd._FD_XMAX) set to 60. For the second set, our script finds the mean squared velocity at each energy in bins of 0.005 meV, on up to eight randomly shifted k-meshes.", "BoltzTraP2 interpolated the bands from 635 k-points that symmetry leaves distinct, and misses further points near the edges by about 1 meV. The crystal's lattice planes lie up to 10.3 Å apart, so each k-point near a band edge was put on a line of 12 across the zone, at right angles to those planes. As a check, the sums were repeated with lines of half as many, and with a Fourier series that is smoother from one line to the next, each time with other random shifts. That changes the given tables of Seebeck coefficients and conductivities by 4% or less, with a coefficient's size taken as at least 86 μV/K and at most 500.", "The undoped crystal's own electrons and holes change the coefficient by 10 μV/K or more up to 10¹⁹ per cm³ at 900 K, and the second set's often at heavier doping and lower temperature too. Those values hang on the gap, and on giving electrons and holes the same relaxation time.", "The undoped values hang on the gap, and the coefficient above all on the assumption that electrons and holes have the same relaxation time. At 600 K they hold only for a perfect crystal, since a real one's defects can outnumber so few carriers. At 300 K so few carriers cross the gap that they aren't given."]}, "run_times": {"this_property": ["r²SCAN single point (14 atoms, 24 k-points): 12 s on 4 vCPUs (AMD EPYC).", "r²SCAN single point (14 atoms, 108 k-points): 9 s on 16 vCPUs (AMD EPYC).", "r²SCAN single point with band energies, 3 runs (14 atoms, 60 k-points): from 11 s (bands at 22 k-points) to 23 s (bands at 131 k-points) on 16 vCPUs (AMD EPYC), summing to 47 s.", "r²SCAN+SOC single point with band energies, 7 runs (14 atoms, 60 k-points): from 19 s (bands at 6 k-points) to 61 s (bands at 64 k-points) on 16 vCPUs (AMD EPYC), summing to 5.2 min.", "Gaussian-process model of a hybrid's correction to the bands, 3 runs: 2 s each on 4 vCPUs (AMD EPYC), summing to 6 s.", "HSE06+SOC single point with band energies, 4 runs (14 atoms, 10 k-points, light settings): from 62 s (bands at 6 k-points) to 2.4 min (bands at 9 k-points) on 32 vCPUs, summing to 6.4 min.", "r²SCAN+SOC single point with band energies, 5 runs (14 atoms, 60 k-points): from 66 s to 5.5 min (both of those: bands at 70 k-points) on 16 vCPUs (Intel Xeon), summing to 10 min.", "BoltzTraP2, band interpolation and Boltzmann transport, 3 runs (14 atoms, 11 bands): from 8 s (635 irreducible k-points) to 12 s (484 irreducible k-points) on 4 vCPUs (AMD EPYC), summing to 29 s.", "BoltzTraP2, band interpolation and search for valleys (14 atoms, 11 bands, 294 irreducible k-points): 4 s on 4 vCPUs (AMD EPYC).", "Together these used 7.9 vCPU-hours."]}}